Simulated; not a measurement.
{"formula": "Sc2H", "space_group": "Pna2_1", "property": "relaxed structure and formation energy", "method": {"name": "r²SCAN", "program": "dft", "known_error": "On compounds other than oxides and halides in our tests, it missed measured formation enthalpies by 0.06 eV per atom and volumes by 1.6% on average. Its competing phases and elements may have used any of our builds. Put on one zero, their energies agreed within 0.13 meV per atom in nine of ten, but about one magnetic run in fifty ended in another state."}, "notes": ["A learned potential took the relaxation's first steps, and DFT finished it. No distortion of lower symmetry was looked for, except any that an order of spins or orbitals brings, so the crystal may be unstable against one.", "The hull is built from a list of measured and predicted phases of these elements, in the same method. Most of those were relaxed by a learned potential and then loosely by DFT, which in a few left the potential's cell as it was.", "In our tests the cohesive energies of 22 transition metals missed by 0.4 eV per atom on average, and a compound carries its elements' errors in proportion.", "The states at the Fermi level are averaged over about 0.1 eV.", "The formation energy leaves out zero-point energy, which matters with so much hydrogen.", "A label such as Sc1 counts that element's sites, in the structure's order.", "The formation energy is relative to hcp Sc (ferromagnetic in r²SCAN, unlike the real metal; the moments lower that metal by about 40 meV per Sc atom) and H₂ molecules.", "Our list of phases has no other structure of this formula, so none was compared."], "caution": "Some of these results are doubtful; see the notes after them.", "structure": {"cell": {"a": 5.789, "b": 6.675, "c": 5.332}, "sites": [["Sc", "4a", 0.0813, 0.1229, 0], ["Sc", "4a", 0.084, 0.6264, 0.0225], ["H", "4a", 0.0822, 0.6214, 0.4099]], "relaxed_in": "r²SCAN", "before_relaxation": {"source": "a calculated one from the Alexandria database", "space_group": "Pna2_1", "cell": {"a": 5.771, "b": 6.665, "c": 5.292}, "sites": [["Sc", "4a", 0.0801, 0.1226, 0], ["Sc", "4a", 0.0857, 0.6273, 0.0189], ["H", "4a", 0.0824, 0.6208, 0.4085]]}}, "values": {"formation_energy_eV_per_atom": -0.361, "energy_above_hull_meV_per_atom": 14, "cohesive_energy_eV_per_atom": 3.82, "band_gap_eV": 0.0, "states_at_fermi_level_per_eV_per_atom": 0.61, "unenhanced_sommerfeld_coefficient_mJ_per_K2_per_mol_of_atoms": 1.43, "density_g_per_cm3": 2.93, "volume_Å3_per_atom": 17.17, "magnetic_order": "ferromagnetic", "kind_of_order_is_decided_in_this_method": false, "net_moment_μB_per_formula_unit": 0.29, "dimensions_of_bonding": 3, "is_polar": true, "nearest_neighbours_Å": {"Sc–H": 2.01}, "neighbours": {"Sc1": "2 H at 2.01 Å (114° apart) and 12 Sc at 3.19 to 3.39 Å", "Sc2": "2 H at 2.01 and 2.07 Å (106° apart) and 12 Sc at 3.19 to 3.39 Å", "H": "4 Sc (3 at 2.01 and 1 at 2.07 Å) [HSc₄ tetrahedron, angles 103 to 114°]"}, "lowest_mixture_of_other_formulas": [{"formula": "ScH2", "space_group": "Fm-3m", "share_of_atoms": 0.5, "formation_energy_eV_per_atom": -0.749, "structure_is_from": "the Materials Project"}, {"formula": "Sc", "share_of_atoms": 0.5}], "energy_above_that_mixture_meV_per_atom": 14}, "notes_on_the_results": {"notes": ["The magnetic order is undecided, since the lowest states are too close to rank with confidence. DFT often gives a metal weak moments that the real one lacks, so this one's may not be real."]}, "run_times": {"relaxation_and_ground_state": ["The learned potential PET-MAD, first guess at the structure, which DFT may not use (12 atoms): 8 s on 4 vCPUs (AMD EPYC).", "r²SCAN single point, 6 runs (12 atoms): from 13 s (160 k-points, light settings) to 41 s (160 k-points, spin-polarised, light settings) on 4 vCPUs, summing to 2.9 min.", "r²SCAN single point, 6 runs (spin-polarised): from 8 s (12 atoms, 160 k-points, light settings) to 1.9 min (24 atoms, 80 k-points, light settings) on 16 vCPUs, summing to 4.5 min.", "r²SCAN relaxation, 2 runs (12 atoms): 18 s (420 k-points, 4 steps) and 39 s (200 k-points, spin-polarised, 6 steps) on 16 vCPUs (Intel Xeon).", "r²SCAN single point with band energies (12 atoms, 420 k-points, bands at 210 k-points, spin-polarised): 40 s on 16 vCPUs (Intel Xeon).", "Together these used 1.8 vCPU-hours."]}}